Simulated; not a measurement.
{"formula": "CaNi5Sn3", "space_group": "Cmcm", "property": "electric field gradients and quadrupole couplings", "method": {"name": "r²SCAN", "program": "our DFT code", "known_error": "In our tests on 74 crystals, 83 quadrupole couplings of various elements lay typically 10% from the measured ones, and within 25% four times in five, though small ones can be far off."}, "notes": ["The gradients are for atoms at rest. Vzz is the tensor's principal value of largest size. A coupling is the size of eQVzz/h, for the isotope's tabulated quadrupole moment Q (Stone, IAEA, INDC(NDS)-0833, 2021). A site's number counts its element's sites in the structure's order.", "Spin–orbit coupling is left out, which can move the gradients at and beside Sn. In our tests it moved some heavy elements' by next to nothing, and Bi's in Bi₂Se₃ by over half."], "caution": "Some of these results are doubtful; see the notes after them.", "values": {"sites": {"Ca": {"Vzz_1e21_V_per_m2": 1.87, "asymmetry": 0.37, "Vzz_axis": "along b", "isotope": "43Ca", "quadrupole_coupling_size_MHz": 1.85, "highest_NQR_line_MHz": 0.39}, "Ni1": {"Vzz_1e21_V_per_m2": -1.17, "asymmetry": 0.77, "isotope": "61Ni", "quadrupole_coupling_size_MHz": 4.58, "highest_NQR_line_MHz": 2.51}, "Ni2": {"Vzz_1e21_V_per_m2": -1.61, "asymmetry": 0.92, "isotope": "61Ni", "quadrupole_coupling_size_MHz": 6.33, "highest_NQR_line_MHz": 3.58}, "Ni3": {"Vzz_1e21_V_per_m2": 2.74, "asymmetry": 0.17, "isotope": "61Ni", "quadrupole_coupling_size_MHz": 10.7, "highest_NQR_line_MHz": 5.38}, "Sn1": {"Vzz_1e21_V_per_m2": 22.4, "asymmetry": 0.78}, "Sn2": {"Vzz_1e21_V_per_m2": -13.0, "asymmetry": 0.03}}}, "structure": {"cell": {"a": 4.086, "b": 13.086, "c": 11.552}, "sites": [["Ca", "4c", 0, 0.2374, 0.25], ["Ni", "4a", 0, 0, 0], ["Ni", "8f", 0, 0.1787, 0.568], ["Ni", "8f", 0, 0.4515, 0.1317], ["Sn", "4c", 0, 0.9386, 0.25], ["Sn", "8f", 0, 0.3678, 0.5604]], "relaxed_in": "r²SCAN", "starting_structure": "a guess, made by putting other elements into a known structure and scaling its cell"}, "ground_state": {"method": "r²SCAN", "program": "our DFT code", "energy_above_hull_meV_per_atom": 85, "magnetic_order": "none"}, "notes_on_the_results": {"notes": ["The gradient at Ni1, Ni2 and Ni3 is less sure than the known error says. In our repeats of gradients over 0.3 × 10²¹ V/m² that passed our other checks, our DFT code's and VASP's sizes differed by over a quarter at 17 of 48 sites of Ni and 12 of 44 of Ir, against 4% of all others.", "At Ni1, Ni2, Ni3, Sn1 and Sn2, a coarser mesh of k-points may change the gradient by up to a quarter, or by 0.04 × 10²¹ V/m² where it is small.", "Where the asymmetry is near 1, Vzz's sign and axis say little.", "The remaining notes are on the crystal's structure and ground state.", "The crystal's relaxation moved far from the starting structure."]}, "run_times": {"this_property": ["Our DFT code, r²SCAN single point with electric field gradients, 2 runs (18 atoms): 36 s (288 k-points) and 42 s (648 k-points) on 16 vCPUs (Intel Xeon)."]}}